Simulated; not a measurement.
{"formula": "Mn2Si", "space_group": "I4/mmm", "property": "magnetocrystalline anisotropy and orbital moments", "method": {"name": "r²SCAN with spin–orbit coupling, in the projected form, by second variation, summed by tetrahedra", "program": "dft", "known_error": "On 20 ferromagnetic metals in our tests, given their measured structures and orders, it had the measured easy direction for 16 and the anisotropy constant within a factor of two for 10, but another order can reverse its sign. r²SCAN has no unique form for spins that can tilt. On 60 random magnets with small cells, in the DFT code but with smearing, older PAW data and coarser k-meshes, the spin–orbit part in its multicollinear form, which we trust less, differed from the projected form's by a median of 21%, and had the other sign for 6. In the projected form, second variation came within 10% of self-consistent runs for 56 of the 58 of those that had both."}, "notes": ["The anisotropy is for 0 K, and includes the dipolar energy. We haven't tested the orbital moments against measurements.", "The remaining notes are on the crystal's structure and ground state.", "r²SCAN can give a metal moments that are too large, or that the real one lacks, and can choose the wrong order."], "caution": "The crystal's structure or ground state is in some doubt; see the notes after the results.", "values": {"anisotropy_constant_MJ_per_m3": 0.89, "anisotropy_energy_meV_per_magnetic_atom": 0.1, "easy_axis": "c", "direction_is_clear_of_the_k_point_error": true, "orbital_moments_μB": {"spins along c": {"Mn": 0.015}, "spins along a": {"Mn": 0.014}}}, "structure": {"cell": {"a": 2.642, "c": 10.293}, "sites": [["Mn", "4e", 0, 0, 0.3421], ["Si", "2a", 0, 0, 0]], "relaxed_in": "r²SCAN", "starting_structure": "a calculated one from the Alexandria database"}, "ground_state": {"method": "r²SCAN", "program": "dft", "energy_above_hull_meV_per_atom": 141, "magnetic_order": "antiferromagnetic"}, "notes_on_the_results": {"notes": ["In the calculated order, spins are parallel out to 2.64 Å, and opposed in all of the Mn–Mn pairs at 2.66 Å and in all at 3.25 Å. The real crystal's pattern can be another.", "Spin–orbit coupling is added to the collinear state by second variation. In r²SCAN the spin moments within atomic spheres are Mn ±2.70 μB.", "The easy axis is c. Spins at right angles to it, along a, cost 0.100 meV per magnetic atom more, so K = 0.89 MJ/m³, to within about 0.08 from the k-points and how they are summed.", "In meV per magnetic atom, the energy along a less that along c is made of +0.215 from spin–orbit coupling in second variation with smearing, +0.009 from removing the smearing and −0.123 from the dipolar fields between the atoms (without a sample's shape). Half the change in each element's spin–orbit energy is Mn +0.213, Si +0.001. That splits what two elements cause together equally between them, and would add up to the first part if second order were exact.", "Orbital moments are means over a site's atoms, projected on orthogonalised (Löwdin) atomic orbitals, in second variation, and positive where parallel to the atom's spin.", "The dipolar part is summed over the spin density of the run without spin–orbit coupling. It leaves out each atom's field on itself, taking an atom to be all the points that lie nearest to it. With touching spheres as the atoms, it would be −0.122 meV per magnetic atom, in place of −0.123.", "In its projected form, r²SCAN sees the spin density only along the direction that is being tested, so a tilt of the spins away from that direction has no exchange field.", "The finest k-mesh has 9,000 points. The directions' energies are summed on it by tetrahedra, which have no smearing but converge more slowly with the k-mesh. The density, the spin and orbital moments and the elements' shares have a Gaussian smearing of 0.1 eV. The PAW data and the cutoff, of 528 eV, are the defaults of the DFT code.", "The remaining notes are on the crystal's structure and ground state.", "The crystal's relaxation moved far from the starting structure.", "Another structure of this formula, one built by analogy with a form of Ni₂Si, in space group Pnma, lies 63 meV per atom below the crystal."]}, "run_times": {"this_property": ["r²SCAN single point (3 atoms, 1,125 k-points, spin-polarised): 8 s on 4 vCPUs (Intel Xeon).", "NumPy and SciPy, dipolar sum over the spin density: 1 s on 4 vCPUs (Intel Xeon).", "r²SCAN single point with force-theorem magnetic anisotropy, continued from the converged state (3 atoms, 1,125 k-points, 9,000-point k-mesh for the non-self-consistent bands, spin-polarised): 56 s on 4 vCPUs (Intel Xeon).", "Together these used 4.3 vCPU-minutes."]}}